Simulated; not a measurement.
{"material": "amorphous Hf₅₇Al₃₆Zr₇ oxide", "family": "amorphous high-κ oxides", "design": {"base": "Hf", "second": "Al", "second_percent": 36, "third": "Zr", "third_percent": 7, "fourth": null, "fourth_percent": 0, "nitrogen": 0}, "nominal_atomic_percent": {"Al": 12.77, "Hf": 20.21, "O": 64.54, "Zr": 2.48}, "method": "The learned potential PET-MAD-S 1.6 cooled 6 melts of about 102 atoms (starting temperature 3900 to 4500 K) at 86 to 99 K/ps, with its pressure corrected to DFT's, to 45% of their starting temperature, and then to 300 K in a few ps. r²SCAN+rVV10 then relaxed each glass's atoms and volume at 0 K. Springs kept the hot anions from pairing. So fast a quench leaves more disorder than a real glass has, and the composition may really crystallise or unmix. VASP then calculated the cells in r²SCAN+rVV10 at one k-point, without spin. A cell counts as relaxed if no force is over 0.15 eV/Å. A learned potential proposes how the ions follow a strain or a field, and directions in which it slides are pinned. That can leave one cell's modulus a fifth too high. The moduli are Voigt's averages, an upper bound. Neighbours are counted within 1.32 times the cation's usual distance to its three nearest anions, and their means are over the cations. The mean bond length averages each kind of bond's median. The formation energy is from the elements' crystals and molecules, whose runs had their own cutoff and k-meshes, with no correction. The electrons' responses are plain r²SCAN's. The spectrum is of independent electrons on a finer mesh, with the empty bands raised by HSE06's shift. Tauc's line is fitted where α is 30,000 to 200,000 per cm, and no gap is given where it ends well below the cells' lowest transitions. The index is at 633 nm, from ε∞ in a finite field, with that spectrum's dispersion.", "check_against_measurements": {"summary": "Against measurements on dense films and bulk glasses of oxides and oxynitrides, this method's mean error, and its root-mean-square error in a change, were: density 1% low and 5% (45 cases); Young's modulus 18% low and 21% (29 cases); index 1% high and 3% (34 cases); dielectric constant κ 3% low and 37% (76 cases); Tauc gap 13% low and 23% (31 cases, and 1 with no value). Over amorphous materials of all sorts, they were 1% high and 2% for 50 bond lengths, and 1% high and 13% for 53 coordination numbers. No formation energy or thermal conductivity was compared.", "properties": {"density": {"bar": "met", "least_change_taken_as_resolved": "12%"}, "Young's modulus": {"bar": "missed, with an error in a change of 21% (23% among films), against a bar of 11% and 64% for predicting no change", "least_change_taken_as_resolved": "26%"}, "refractive index": {"bar": "missed, with an error in a change of 4.1% among films, against a bar of 3.5% and 19% for predicting no change", "least_change_taken_as_resolved": "7%"}, "dielectric constant κ": {"bar": "missed, with an error in a change of 37% (45% among films), against a bar of 15% and 90% for predicting no change", "least_change_taken_as_resolved": "57%"}, "Tauc gap": {"bar": "missed, with an error in a change of 23%, against a bar of 9% and 39% for predicting no change", "least_change_taken_as_resolved": "26%"}, "mean bond length": {"bar": "missed, with an error in a change of 2.7% among films, against a bar of 2% and 22% for predicting no change", "least_change_taken_as_resolved": "4%"}, "mean coordination number": {"bar": "missed, with an error in a change of 13% (15% among films), against a bar of 10% and 69% for predicting no change", "least_change_taken_as_resolved": "17%"}}}, "density_g_per_cm3": {"mean": 7.283, "standard_error": 0.077, "cells": 6}, "youngs_modulus_gpa": {"mean": 149.774, "standard_error": 7.581, "cells": 6}, "refractive_index": {"mean": 1.971, "standard_error": 0.016, "cells": 4}, "static_dielectric_constant": {"mean": 16.775, "standard_error": 1.034, "cells": 4}, "tauc_gap_ev": {"mean": 5.468, "standard_error": 0.038, "cells": 4}, "mean_coordination": {"mean": 5.81, "standard_error": 0.031, "cells": 6}, "mean_bond_length_angstrom": {"mean": 2.025, "standard_error": 0.003, "cells": 6}, "formation_energy_ev_per_atom": {"mean": -3.549, "standard_error": 0.01, "cells": 6}, "reuss_lower_bound_on_youngs_modulus_gpa": 136.464, "neighbours": {"Al": {"O": {"number": 4.628, "median_distance_angstrom": 1.807}}, "Hf": {"O": {"number": 6.488, "median_distance_angstrom": 2.111}}, "O": {"Al": {"number": 0.919, "median_distance_angstrom": 1.807}, "Hf": {"number": 2.031, "median_distance_angstrom": 2.111}, "Zr": {"number": 0.244, "median_distance_angstrom": 2.127}}, "Zr": {"O": {"number": 6.4, "median_distance_angstrom": 2.127}}}, "spectrum": {"note": "Near and below the gap it includes the defect states that so fast a quench leaves.", "photon_energy_ev": [4.5, 5.0, 5.5, 6.0, 6.5, 7.0, 7.5, 8.0, 8.5], "epsilon_2": [0.0, 0.005, 0.039, 0.3, 1.0, 2.026, 3.136, 3.884, 4.222]}, "notes_on_the_results": {"remarks": ["HSE06's highest filled and lowest empty levels at Γ, which may be a defect's, lie 5.20, 4.73, 5.55, 5.39 eV apart in the cells. It puts the six levels on each side of the gap 1.14 eV further apart, on average, than r²SCAN does.", "Tauc's line is fitted to the cells' mean r²SCAN spectrum of independent electrons, raised by that much, where α is 30,000 to 200,000 cm⁻¹. α first reaches 10,000 cm⁻¹ at 5.65 eV and 100,000 cm⁻¹ at 6.40 eV.", "The cells' own indices are 1.994, 1.968, 1.996, 1.927, and those cells' mean density is 7.287 g/cm³."]}, "run_times": ["melt and quench on the learned potential PET-MAD-S 1.6 (with VASP's single points, to correct its pressure), 6 runs (99 to 104 atoms): 6,764 to 10,168 s each on 4 vCPUs (AMD EPYC).", "r²SCAN+rVV10 relaxation in VASP, 6 runs (99 to 104 atoms): 363 to 1,380 s each on 16 vCPUs (AMD EPYC, Intel Xeon).", "r²SCAN response to a field in VASP, 4 runs (99 to 104 atoms): 1,515 to 2,957 s each on 16 vCPUs (AMD EPYC).", "r²SCAN+rVV10 force constants in VASP, 4 runs (99 to 104 atoms): 674 to 920 s each on 16 vCPUs (AMD EPYC, Intel Xeon).", "r²SCAN+rVV10 elastic constants in VASP, 6 runs (99 to 104 atoms): 789 to 1,948 s each on 16 vCPUs (AMD EPYC, Intel Xeon).", "HSE06 levels in VASP, 4 runs (99 to 104 atoms): 140 to 314 s each on 16 vCPUs (AMD EPYC, Intel Xeon).", "r²SCAN optical spectrum in VASP, 4 runs (99 to 104 atoms): 395 to 985 s each on 16 vCPUs (AMD EPYC, Intel Xeon).", "r²SCAN response to a field in VASP (again, by damped steps, as the Born charges had missed their sum rule) (104 atoms): 3,103 s on 16 vCPUs (Intel Xeon)."]}